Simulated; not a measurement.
{"material": "amorphous Si₄₂N₃₅H₂₃ at 2.465 g/cm³", "family": "covalent amorphous films", "design": {"base": "Si", "second": "N", "second_percent": 35, "third": "H", "third_percent": 23, "fourth": null, "fourth_percent": 0, "packing": 94}, "nominal_atomic_percent": {"H": 23.0, "N": 35.0, "Si": 42.0}, "method": "One cell of this glass, which learned potentials quenched from the melt and DFT then relaxed. One cell's values scatter about the glass's. Springs hindered gas molecules from forming while it was hot, and where there is Si they also hinder any O from bonding to C or H. The density is an input. So fast a quench leaves far more dangling bonds than a real film has, and the composition may really crystallise or unmix. VASP then calculated the cells in r²SCAN+rVV10 at one k-point, without spin. A cell counts as relaxed if no force is over 0.15 eV/Å. A learned potential proposes how the ions follow a strain or a field, and directions in which it slides are pinned. That can leave one cell's modulus a fifth too high. The moduli are Voigt's averages, an upper bound. Neighbours are counted within 0.4 Å of the sum of their covalent radii but not across four-membered rings, and their means are over the atoms other than hydrogen. The mean bond length averages each kind of bond's median, and leaves out bonds to hydrogen. The formation energy is from the elements' crystals and molecules, whose runs had their own cutoff and k-meshes, with no correction. The electrons' responses are plain r²SCAN's. The spectrum is of independent electrons on a finer mesh, with the empty bands raised by HSE06's shift. The index is at 633 nm, from ε∞ in a finite field, with that spectrum's dispersion. A defect's absorption can pull a cell's index below √ε∞.", "check_against_measurements": {"summary": "Against measurements on deposited films, at their measured densities, this method's mean error, and its root-mean-square error in a change, were: Young's modulus 15% high and 31% (9 cases, and 4 with no value); index 31% high and 76% (10 cases, and 7 with no value); dielectric constant κ 4% low and 23% (13 cases, and 1 with no value). Over amorphous materials of all sorts, they were 1% high and 2% for 50 bond lengths, and 1% high and 13% for 53 coordination numbers. The index did no better than predicting no change. No formation energy or thermal conductivity was compared.", "properties": {"Young's modulus": {"bar": "missed, with an error in a change of 31%, against a bar of 22% and 143% for predicting no change", "least_change_taken_as_resolved": "37%"}, "dielectric constant κ": {"bar": "missed, with an error in a change of 23%, against a bar of 15% and 40% for predicting no change", "least_change_taken_as_resolved": "27%"}, "mean bond length": {"bar": "missed, with an error in a change of 2.7% among films, against a bar of 2% and 22% for predicting no change", "least_change_taken_as_resolved": "4%"}, "mean coordination number": {"bar": "missed, with an error in a change of 13% (15% among films), against a bar of 10% and 69% for predicting no change", "least_change_taken_as_resolved": "17%"}}, "failed": {"refractive index": "an error in a change of 76%, against a bar of 3.5% and 18% for predicting no change"}}, "atoms_in_the_cell": {"H": 27, "N": 41, "Si": 49}, "density_g_per_cm3": 2.465, "youngs_modulus_gpa": 135.399, "mean_coordination": 3.589, "mean_bond_length_angstrom": 1.834, "formation_energy_ev_per_atom": -0.605, "pressure_gpa": 3.414, "static_dielectric_constant": 8.177, "refractive_index": 2.354, "bulk_modulus_gpa": 103.628, "shear_modulus_gpa": 52.798, "electronic_dielectric_constant": 4.842, "hse06_gap_between_levels_at_gamma_ev": 1.222, "failures": [], "structure_from_the_learned_potential": {"cubic_cell_side_angstrom": 11.003, "positions_angstrom": {"H": [[8.384, 4.163, 1.076], [4.071, 9.929, 7.609], [2.561, 9.6, 2.522], [1.952, 7.04, 2.187], [9.743, 10.235, 7.72], [6.034, 9.307, 7.494], [4.106, 1.594, 3.15], [8.191, 2.532, 2.637], [1.876, 9.036, 0.716], [7.666, 1.609, 5.314], [10.049, 1.967, 4.748], [5.258, 6.867, 3.794], [5.131, 3.16, 1.435], [10.404, 7.559, 1.739], [0.526, 4.119, 10.638], [8.909, 1.029, 3.658], [6.825, 4.739, 3.932], [4.321, 7.642, 1.791], [7.795, 8.752, 9.631], [9.455, 4.286, 9.938], [9.365, 1.09, 6.518], [9.682, 2.768, 8.175], [5.427, 3.46, 5.487], [2.452, 10.072, 9.649], [8.368, 9.203, 7.163], [0.379, 2.544, 9.207], [7.575, 0.251, 7.398]], "N": [[10.89, 10.437, 3.198], [8.476, 6.134, 8.43], [4.221, 3.492, 7.864], [5.841, 7.016, 9.856], [6.704, 0.03, 0.576], [7.871, 7.009, 3.114], [8.118, 1.886, 9.981], [3.949, 0.498, 0.728], [1.576, 4.211, 7.74], [8.611, 6.376, 0.235], [0.135, 6.212, 5.089], [2.682, 0.238, 5.9], [1.3, 8.83, 5.08], [6.753, 2.642, 7.536], [5.502, 0.351, 5.855], [4.12, 9.09, 4.941], [3.144, 7.59, 9.967], [2.634, 10.476, 3.07], [6.856, 8.952, 5.033], [2.788, 6.615, 4.579], [9.408, 4.669, 3.468], [6.012, 5.447, 7.092], [6.802, 8.416, 1.051], [2.552, 3.024, 1.186], [6.846, 4.342, 9.92], [8.386, 6.008, 5.636], [10.648, 2.986, 1.606], [4.184, 4.925, 10.833], [1.151, 0.791, 0.926], [6.226, 5.77, 1.317], [1.768, 6.893, 7.265], [1.328, 1.939, 3.454], [2.678, 1.922, 9.572], [9.362, 0.584, 1.111], [5.428, 1.592, 9.677], [9.58, 8.417, 4.757], [5.253, 9.541, 9.853], [5.501, 10.386, 2.972], [3.811, 5.171, 2.52], [1.193, 4.72, 3.051], [8.177, 9.781, 2.792]], "Si": [[8.049, 5.541, 4.037], [4.121, 1.93, 8.598], [9.788, 1.935, 9.399], [8.349, 5.249, 9.883], [3.182, 4.923, 7.912], [2.374, 5.923, 3.062], [6.777, 2.655, 9.315], [10.74, 8.523, 9.657], [0.43, 2.491, 4.886], [6.557, 8.493, 10.368], [4.107, 0.257, 6.926], [0.802, 5.559, 10.553], [10.218, 7.058, 0.355], [10.632, 1.62, 0.56], [1.229, 3.211, 2.275], [1.168, 0.436, 2.652], [0.811, 5.753, 8.138], [2.963, 5.855, 10.024], [7.442, 6.325, 7.068], [5.268, 0.133, 10.608], [6.757, 9.907, 1.872], [4.956, 6.392, 2.265], [2.596, 1.544, 0.26], [5.766, 5.479, 10.638], [2.621, 9.883, 4.866], [3.941, 4.005, 1.254], [10.959, 4.733, 4.255], [10.793, 9.602, 4.748], [8.117, 8.519, 3.924], [9.779, 7.014, 5.743], [4.563, 8.004, 9.107], [4.243, 7.372, 5.043], [9.327, 0.009, 2.714], [4.155, 0.314, 2.442], [4.602, 6.543, 7.14], [8.2, 0.419, 10.851], [1.511, 7.108, 5.628], [1.964, 8.808, 10.246], [6.914, 1.217, 6.512], [5.635, 3.794, 6.909], [7.086, 8.596, 6.753], [7.506, 6.896, 1.45], [1.371, 1.201, 6.556], [9.756, 10.567, 9.322], [1.57, 2.596, 8.365], [9.127, 3.565, 2.172], [5.573, 10.03, 4.704], [10.409, 0.066, 6.509], [9.949, 6.999, 8.014]]}}, "structure_relaxed_by_dft": {"cubic_cell_side_angstrom": 11.003, "positions_angstrom": {"H": [[8.205, 4.055, 1.189], [4.07, 9.984, 7.595], [2.539, 9.631, 2.494], [1.939, 7.095, 2.196], [10.957, 9.536, 7.41], [6.086, 9.339, 7.485], [4.107, 1.613, 3.154], [8.36, 2.514, 2.903], [1.785, 9.112, 0.719], [7.66, 1.733, 5.293], [9.94, 2.014, 4.922], [5.324, 6.772, 3.928], [5.136, 3.195, 1.434], [10.408, 7.486, 1.773], [0.554, 4.078, 10.503], [8.926, 0.935, 3.855], [6.853, 4.698, 3.911], [4.409, 7.751, 2.067], [7.803, 8.677, 9.56], [9.461, 4.269, 9.96], [9.283, 0.515, 6.451], [9.644, 2.595, 8.116], [5.412, 3.513, 5.469], [2.402, 10.075, 9.599], [8.425, 9.334, 7.156], [0.341, 2.528, 9.211], [7.635, 0.331, 7.421]], "N": [[10.88, 10.412, 3.156], [8.48, 6.145, 8.441], [4.212, 3.542, 7.86], [5.79, 7.034, 9.857], [6.675, 0.078, 0.605], [7.818, 7.024, 3.109], [8.099, 1.905, 9.999], [3.927, 0.505, 0.714], [1.56, 4.215, 7.752], [8.6, 6.351, 0.249], [0.154, 6.218, 5.108], [2.691, 0.264, 5.858], [1.358, 8.783, 5.014], [6.73, 2.687, 7.538], [5.528, 0.376, 5.848], [4.145, 9.092, 4.924], [3.09, 7.635, 10.027], [2.621, 10.501, 3.05], [6.87, 8.951, 5.028], [2.838, 6.586, 4.58], [9.442, 4.762, 3.429], [6.022, 5.5, 7.094], [6.816, 8.442, 1.016], [2.551, 3.023, 1.194], [6.827, 4.363, 9.924], [8.383, 6.037, 5.628], [10.637, 3.09, 1.52], [4.147, 4.94, 10.803], [1.117, 0.829, 0.899], [6.189, 5.82, 1.309], [1.838, 6.838, 7.257], [1.178, 1.95, 3.423], [2.67, 1.943, 9.551], [9.302, 0.729, 1.216], [5.411, 1.604, 9.655], [9.607, 8.412, 4.723], [5.251, 9.545, 9.85], [5.492, 10.395, 2.972], [3.797, 5.217, 2.481], [1.217, 4.727, 3.067], [8.169, 9.787, 2.775]], "Si": [[8.054, 5.555, 4.029], [4.113, 1.97, 8.579], [9.74, 1.749, 9.344], [8.356, 5.23, 9.889], [3.155, 4.973, 7.885], [2.363, 5.956, 3.047], [6.774, 2.669, 9.323], [10.616, 8.608, 9.678], [0.339, 2.508, 4.897], [6.571, 8.495, 10.336], [4.112, 0.296, 6.889], [0.759, 5.536, 10.54], [10.212, 7.065, 0.357], [10.586, 1.663, 0.518], [1.195, 3.235, 2.245], [1.124, 0.442, 2.619], [0.807, 5.772, 8.153], [2.903, 5.892, 10.03], [7.465, 6.361, 7.078], [5.267, 0.15, 10.609], [6.748, 9.926, 1.86], [4.97, 6.404, 2.316], [2.573, 1.552, 0.239], [5.733, 5.495, 10.628], [2.64, 9.884, 4.84], [3.929, 4.023, 1.233], [10.969, 4.756, 4.253], [10.851, 9.598, 4.72], [8.129, 8.528, 3.913], [9.792, 7.034, 5.754], [4.508, 8.032, 9.158], [4.266, 7.374, 5.07], [9.303, 0.042, 2.763], [4.155, 0.338, 2.427], [4.614, 6.575, 7.188], [8.207, 0.435, 10.895], [1.549, 7.099, 5.627], [1.868, 8.847, 10.252], [6.949, 1.274, 6.503], [5.623, 3.843, 6.903], [7.163, 8.656, 6.754], [7.5, 6.916, 1.434], [1.33, 1.196, 6.508], [9.309, 10.446, 9.157], [1.524, 2.588, 8.354], [9.128, 3.56, 2.215], [5.597, 10.046, 4.706], [10.546, 10.782, 6.662], [9.96, 7.019, 8.044]]}}, "run_times": ["melt and quenches on learned NEPs in LAMMPS, and an anneal on PET-MAD-S 1.6, 6 runs (117 to 118 atoms): 6,248 to 6,514 s each on 4 vCPUs (AMD EPYC).", "r²SCAN+rVV10 relaxation in VASP, 6 runs (117 to 118 atoms): 460 to 1,961 s each on 16 vCPUs (AMD EPYC, Intel Xeon).", "r²SCAN response to a field in VASP, 4 runs (117 to 118 atoms): 1,190 to 2,591 s each on 16 vCPUs (AMD EPYC).", "r²SCAN+rVV10 force constants in VASP, 4 runs (117 to 118 atoms): 735 to 1,299 s each on 16 vCPUs (AMD EPYC).", "r²SCAN+rVV10 elastic constants in VASP, 5 runs (117 to 118 atoms): 736 to 1,708 s each on 16 vCPUs (AMD EPYC).", "HSE06 levels in VASP, 4 runs (117 to 118 atoms): 115 to 159 s each on 16 vCPUs (AMD EPYC, Intel Xeon).", "r²SCAN optical spectrum in VASP, 4 runs (117 to 118 atoms): 340 to 727 s each on 16 vCPUs (AMD EPYC, Intel Xeon).", "r²SCAN+rVV10 elastic constants in VASP, with no result: 473 s on 16 vCPUs (AMD EPYC)."]}